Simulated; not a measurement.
{"formula": "ScGaO3", "space_group": "Pnma", "property": "relaxed structure and formation energy", "method": {"name": "r²SCAN", "program": "dft", "known_error": "On oxides and halides in our tests, it missed measured formation enthalpies by 0.07 eV per atom and volumes by 1% on average. Its competing phases and elements may have used any of our builds. Put on one zero, their energies agreed within 0.13 meV per atom in nine of ten, but about one magnetic run in fifty ended in another state."}, "notes": ["A learned potential took the relaxation's first steps, and DFT finished it. No distortion of lower symmetry was looked for, except any that an order of spins or orbitals brings, so the crystal may be unstable against one.", "The hull is built from a list of measured and predicted phases of these elements, in the same method. Most of those were relaxed by a learned potential and then loosely by DFT, which in a few left the potential's cell as it was.", "In our tests the cohesive energies of 22 transition metals missed by 0.4 eV per atom on average, and a compound carries its elements' errors in proportion.", "A label such as O1 counts that element's sites, in the structure's order.", "The formation energy is relative to hcp Sc (ferromagnetic in r²SCAN, unlike the real metal; the moments lower that metal by about 40 meV per Sc atom), α-Ga and O₂ molecules.", "The relaxed crystal is itself among the listed phases, one from the Materials Project.", "The gap in r²SCAN is typically 20 to 30% too narrow, by our tests."], "values": {"formation_energy_eV_per_atom": -2.917, "energy_above_hull_meV_per_atom": 56, "cohesive_energy_eV_per_atom": 5.99, "band_gap_eV": 5.2, "gap_is_direct": true, "least_direct_gap_eV": 5.2, "density_g_per_cm3": 5.4, "volume_Å3_per_atom": 10.01, "magnetic_order": "none", "dimensions_of_bonding": 3, "is_polar": false, "nearest_neighbours_Å": {"Ga–O": 1.94, "Sc–O": 2.06}, "neighbours": {"Sc": "8 O (6 at 2.06 to 2.34 and 2 at 2.70 Å) [1 more O at 3.15 Å]", "Ga": "6 O (2 at 1.94, 2 at 1.97 and 2 at 2.02 Å) [GaO₆ octahedron, angles 87 to 93°]", "O1": "2 Ga at 2.02 Å and 2 Sc at 2.06 and 2.14 Å", "O2": "2 Ga at 1.94 and 1.97 Å and 3 Sc (1 at 2.10, 1 at 2.34 and 1 at 2.70 Å)"}, "shortest_distances_of_other_pairs_Å": {"Sc–Ga": 2.96, "Sc–Sc": 3.49, "Ga–Ga": 3.66}, "lowest_mixture_of_other_formulas": [{"formula": "Ga2O3", "space_group": "C2/m", "share_of_atoms": 0.5, "formation_energy_eV_per_atom": -2.087, "structure_is_from": "the Materials Project"}, {"formula": "Sc2O3", "space_group": "Ia-3", "share_of_atoms": 0.5, "formation_energy_eV_per_atom": -3.857, "structure_is_from": "the Materials Project"}], "energy_above_that_mixture_meV_per_atom": 55}, "structure": {"cell": {"a": 5.335, "b": 7.483, "c": 5.013}, "sites": [["Sc", "4c", 0.0705, 0.25, 0.4746], ["Ga", "4a", 0, 0, 0], ["O", "4c", 0.4408, 0.25, 0.639], ["O", "8d", 0.1912, 0.5708, 0.6874]], "relaxed_in": "r²SCAN", "before_relaxation": {"source": "a calculated one from the Materials Project", "space_group": "Pnma", "cell": {"a": 5.384, "b": 7.59, "c": 5.065}, "sites": [["Sc", "4c", 0.0696, 0.25, 0.4758], ["Ga", "4a", 0, 0, 0], ["O", "4c", 0.4375, 0.25, 0.6411], ["O", "8d", 0.189, 0.5716, 0.6859]]}}, "notes_on_the_results": {"notes": ["Through its 8 O, Sc shares faces with 2 Ga, edges with 4 Sc and 4 Ga, and corners with 6 Sc and 2 Ga. Through its 6 O, Ga shares faces with 2 Sc, edges with 4 Sc, and corners with 2 Sc and 6 Ga (Ga–O–Ga 136 to 139°).", "The crystal lies 56 meV per atom above another structure of this formula, one from the Materials Project in space group P6_3cm. That structure has a formation energy of −2.973 eV per atom and 10.9 Å³ per atom, and is listed with 30 atoms in its primitive cell. On its own mesh of k-points, that structure's gap is 3.9 eV in r²SCAN.", "No moments survive from a start with parallel spins.", "The band gap is direct, at Γ."]}, "run_times": {"relaxation_and_ground_state": ["The learned potential PET-MAD, first guess at the structure, which DFT may not use (20 atoms): 11 s on 4 vCPUs (Intel Xeon).", "r²SCAN single point, 2 runs (20 atoms): 16 s (200 k-points) and 17 s (75 k-points, spin-polarised) on 4 vCPUs (AMD EPYC).", "r²SCAN relaxation (20 atoms, 75 k-points, 5 steps): 9 s on 16 vCPUs (AMD EPYC).", "r²SCAN single point with band energies (20 atoms, 75 k-points, bands at 72 k-points): 8 s on 16 vCPUs (AMD EPYC).", "r²SCAN single point with band energies (20 atoms, 75 k-points, bands at 4 k-points): 10 s on 4 vCPUs (AMD EPYC).", "Together these used 8.1 vCPU-minutes."]}}